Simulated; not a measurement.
{"formula": "CdSiP2", "space_group": "I-42d", "property": "the electronic and static permittivities, Born charges and optical vibrations at Γ", "method": {"name": "the dielectric response, starting from the crystal as relaxed in r²SCAN+rVV10", "program": "our DFT code", "run_in": "r²SCAN+rVV10", "as_run": ["Our DFT code calculated the response to a field by perturbation theory in r²SCAN, and the vibrations at Γ from displacements in r²SCAN+rVV10, for the relaxed crystal."], "by_quantity": ["birefringence: r²SCAN, of the electrons alone, at long wavelengths; in size", "electronic permittivity: r²SCAN", "refractive index: r²SCAN, of the electrons alone, at long wavelengths"], "in_general": "Perturbation theory gives the electronic permittivity and, except in most magnets, the Born charges. Where it can't take the ground state's functional, another stands in. Harmonic vibrations give the ions' part. Against measurements, r²SCAN's electronic permittivity was typically 5% off (HSE06's 2%), at worst 31% high or 66% low, and the top frequency 3%. Across 120 crystals, r²SCAN's static permittivity was typically 4% off below 20, and 21% above. Our DFT code gives the electrons' response and force constants. A repeat uses VASP. Our own scripts take slopes where runs give only forces or Berry phases, impose symmetry and sum rules, find the modes, and apply Gonze and Lee's formulas."}, "notes": ["Our DFT code calculated the response to a field by perturbation theory in r²SCAN, and the vibrations at Γ from displacements in r²SCAN+rVV10, for the relaxed crystal."], "values": {"electronic_permittivity": "9.58 (in r²SCAN)", "static_permittivity": 12.0, "refractive_index": "3.095 (in r²SCAN)", "birefringence": "0.048 (in r²SCAN)", "lowest_optical_vibration_at_Γ_in_cm⁻¹": 68, "highest_vibration_at_Γ_without_the_longitudinal_shift_in_cm⁻¹": 484, "highest_vibration_at_Γ_with_the_longitudinal_shift_in_cm⁻¹": 508}, "structure": {"cell": {"a": 5.679, "c": 10.443}, "sites": [["Cd", "4a", 0, 0, 0], ["Si", "4b", 0, 0, 0.5], ["P", "8d", 0.2956, 0.25, 0.125]], "relaxed_in": "r²SCAN+rVV10", "starting_structure": "a calculated one from the Open Quantum Materials Database"}, "notes_on_the_results": {"notes": ["Electronic permittivity ε∞, with the ions held: 9.68 in the plane of a and b and 9.38 along c, with a mean of 9.58. Well below the gap and above the vibrations, the mean gives a refractive index of 3.095, and the birefringence is 0.048, with the lower index for a field along c.", "Born charges in e, as means over directions: Cd +1.99 (principal values +1.66, +2.15 and +2.15), Si +2.34, P −2.17 (principal values −2.50, −2.15 and −1.84).", "Static permittivity, with the ions free and the cell held: 12.2 in the plane of a and b and 11.7 along c, with a mean of 12.0. Of the 2.43 that the ions add to the mean, 0.59 comes from the vibration at 483 cm⁻¹ (kinetic energy 53% Si and 47% P), 0.50 from that at 155 cm⁻¹ (35% Cd, 34% P and 31% Si) and 0.38 from that at 298 cm⁻¹ (85% P). The polar vibrations' mean frequency, weighted by what each adds and taken over inverse squares, is 239 cm⁻¹. That leaves out those under 110 cm⁻¹, which together add only 0.03.", "Optical vibrations at Γ, without the longitudinal shift, in cm⁻¹: 68* (×2), 88, 110*, 155* (×2), 250* (×2), 283* (×2), 298, 298*, 316, 326, 386, 448, 452* (×2), 483* (×2), 484*. Those marked * are infrared-active. The lowest one's kinetic energy is 82% Cd and 15% P, and the highest one's 55% P and 45% Si. With the field that a long polar wave brings, the highest frequency in any direction is 508 cm⁻¹, and that vibration's kinetic energy is 54% Si and 45% P."]}, "run_times": {"this_calculation": ["Our DFT code, r²SCAN+rVV10 finite-difference Γ-point phonons with their ground state (8 atoms, 5×5×5 k-mesh): 31 s on 16 vCPUs (AMD EPYC).", "Our DFT code, r²SCAN DFPT permittivity and Born charges with their ground state (8 atoms, 5×5×5 k-mesh, 5×5×5 k-mesh for the density and further k-points of its own for the field's response): 20 s on 16 vCPUs (Intel Xeon).", "Together these used 14 vCPU-minutes."]}}